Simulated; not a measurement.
{"formula": "Rb", "space_group": "Im-3m", "property": "the elastic constants, and the bulk, shear and Young's moduli", "method": {"name": "small strains, starting from the crystal as relaxed in r²SCAN", "program": "VASP 6.6.1", "run_in": "r²SCAN", "as_run": ["VASP strained the relaxed crystal, in r²SCAN."], "in_general": "The cell is strained slightly along each independent direction, its atoms are relaxed, and the elastic constants are read from the stresses, in the ground state's own method and magnetic order. The moduli are Hill's means for a dense polycrystal at 0 K. They say how a perfect crystal gives at first, and nothing of when it yields or breaks. Our DFT code, VASP or ABINIT gives the forces and stresses, and our own scripts fit the constants to them. Outside our DFT code they also relax the atoms, and they correct VASP's stress for its cutoff."}, "notes": ["VASP strained the relaxed crystal, in r²SCAN."], "caution": "Some of these results are doubtful; see the notes after them.", "structure": {"cell": {"a": 5.745}, "sites": [["Rb", "2a", 0, 0, 0]], "relaxed_in": "r²SCAN", "starting_structure": "a measured one from the Crystallography Open Database"}, "values": {"bulk_modulus_in_GPa": 2.7, "shear_modulus_in_GPa": 0.9, "Young's_modulus_in_GPa": 2.5}, "notes_on_the_results": {"notes": ["Elastic constants in GPa (atoms relaxed under strains of about 2%): C₁₁ = 3.1, C₁₂ = 2.4, C₄₄ = 1.8.", "A polycrystal, by Hill's mean: bulk modulus 2.7 GPa, shear modulus 0.9 GPa, Young's modulus 2.5 GPa, Poisson's ratio 0.34. The crystal is so anisotropic that the mean is only a rough guide, since Reuss's and Voigt's bounds put the shear modulus between 0.6 and 1.2 GPa."]}, "run_times": {"this_calculation": ["The learned potential PET-OMat, finite-difference Hessian to precondition DFT's relaxation, 2 runs (1 atom): 1 s each on 4 vCPUs (Intel Xeon).", "VASP, r²SCAN relaxation in a fixed cell for the elastic constants, 2 runs (1 atom, 17×17×17 k-mesh, 1 step): 5.0 to 6.3 min each on 4 vCPUs (AMD EPYC).", "Together these used 46 vCPU-minutes."]}}